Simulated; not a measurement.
{"formula": "BaPt4Ga4", "space_group": "P4_2/nmc", "property": "relaxed structure and formation energy", "method": {"name": "r²SCAN", "program": "our DFT code", "known_error": "On alloys and other crystals with few anions or none in our tests, it missed measured formation enthalpies by 0.05 eV per atom and volumes by 1.5% on average. Its competing phases and elements may have used any of our builds. Put on one zero, their energies agreed within 0.13 meV per atom in nine of ten, but about one magnetic run in fifty ended in another state."}, "notes": ["A learned potential took the relaxation's first steps, and DFT finished it. No distortion of lower symmetry was looked for, except any that an order of spins or orbitals brings, so the crystal may be unstable against one.", "The values with spin–orbit coupling rest on a further run, with no atom moved. All the others leave it out. In our tests on six compounds, our DFT code and VASP differed by 0.01 eV per atom on average in the coupling's effect on the formation energy.", "The hull is built from a list of measured and predicted phases of these elements, in the same method. Most of those were relaxed by a learned potential and then loosely by DFT, which in a few left the potential's cell as it was.", "In our tests the cohesive energies of 22 transition metals missed by 0.4 eV per atom on average, and a compound carries its elements' errors in proportion.", "The states at the Fermi level are averaged over about 0.1 eV.", "The formation energy is relative to bcc Ba, fcc Pt and α-Ga.", "Our list of phases has no other structure of this formula, so none was compared."], "values": {"formation_energy_eV_per_atom": -0.771, "energy_above_hull_meV_per_atom": 55, "cohesive_energy_eV_per_atom": 4.78, "band_gap_eV": 0.0, "states_at_fermi_level_per_eV_per_atom": 0.36, "unenhanced_sommerfeld_coefficient_mJ_per_K2_per_mol_of_atoms": 0.85, "density_g_per_cm3": 11.48, "volume_Å3_per_atom": 19.24, "magnetic_order": "none", "formation_energy_with_spin_orbit_eV_per_atom": -0.736, "band_gap_with_spin_orbit_eV": 0.0, "states_at_fermi_level_with_spin_orbit_per_eV_per_atom": 0.36, "dimensions_of_bonding": 3, "is_polar": false, "nearest_neighbours_Å": {"Pt–Ga": 2.53, "Ba–Pt": 3.25}, "neighbours": {"Ba": "12 Pt (4 at 3.25 and 8 at 3.80 Å) and 12 Ga (4 at 3.53 and 8 at 3.75 Å)", "Pt": "5 Ga (2 at 2.53, 1 at 2.54 and 2 at 2.66 Å), 1 Pt at 2.65 Å and 3 Ba (1 at 3.25 and 2 at 3.80 Å) [3 more Pt at 3.46 to 3.80 Å]", "Ga": "5 Pt (2 at 2.53, 1 at 2.54 and 2 at 2.66 Å), 4 Ga (2 at 3.03, 1 at 3.20 and 1 at 3.25 Å) and 3 Ba (1 at 3.53 and 2 at 3.75 Å)"}, "lowest_mixture_of_other_formulas": [{"formula": "BaPt2Ga2", "space_group": "P2_1/c", "share_of_atoms": 0.556, "formation_energy_eV_per_atom": -0.92, "structure_is_from": "the Materials Project"}, {"formula": "PtGa", "space_group": "P6_3/mmc", "share_of_atoms": 0.444, "formation_energy_eV_per_atom": -0.708, "structure_is_from": "Alexandria"}], "energy_above_that_mixture_meV_per_atom": 55}, "structure": {"origin_choice": 2, "cell": {"a": 6.45, "c": 8.321}, "sites": [["Ba", "2a", 0.75, 0.25, 0.75], ["Pt", "8g", 0.25, 0.0445, 0.5676], ["Ga", "8g", 0.25, -0.0021, 0.8712]], "relaxed_in": "r²SCAN", "before_relaxation": {"source": "a calculated one from the Alexandria database", "space_group": "P4_2/nmc", "origin_choice": 2, "cell": {"a": 6.478, "c": 8.498}, "sites": [["Ba", "2a", 0.75, 0.25, 0.75], ["Pt", "8g", 0.25, 0.0431, 0.5726], ["Ga", "8g", 0.25, 0.0046, 0.8736]]}}, "notes_on_the_results": {"notes": ["No lower state came from starting with parallel spins."]}, "run_times": {"relaxation_and_ground_state": ["The learned potential PET-MAD, first guess at the structure, which DFT may not use (18 atoms): 9 s on 4 vCPUs (AMD EPYC).", "Our DFT code, r²SCAN single point, 5 runs (18 atoms): from 23 s (96 k-points, light settings) to 89 s (256 k-points) on 4 vCPUs (Intel Xeon), summing to 3.7 min.", "Our DFT code, r²SCAN relaxation (18 atoms, 108 k-points, 6 steps): 18 s on 16 vCPUs (Intel Xeon).", "Our DFT code, r²SCAN single point with band energies (18 atoms, 150 k-points, bands at 72 k-points): 32 s on 16 vCPUs (Intel Xeon).", "Our DFT code, r²SCAN single point with density of states (18 atoms, 64 k-points, 512-point k-mesh for the density of states): 27 s on 16 vCPUs (Intel Xeon).", "Our DFT code, r²SCAN+SOC single point with density of states (18 atoms, 64 k-points, 512-point k-mesh for the density of states): 47 s on 16 vCPUs (Intel Xeon).", "Together these used 48 vCPU-minutes."]}}